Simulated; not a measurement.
{"formula": "SiAs4Se8", "space_group": "F-43m", "property": "point defect", "of": {"defect": "interstitial H"}, "method": {"name": "DD-RSH-CAM supercell at one k-point, with the atoms held where r²SCAN+rVV10 left them after a search in PBEsol, and corrected for its size", "program": "VASP 6.6.1, with our DFT code for the band gap and the permittivities, and pydefect 0.10.1 for the correction", "known_error": "Hydrogen's levels were 0.13 eV from measured ones on average in eight semiconductors."}, "notes": ["Charges from +1 to −1 were calculated, in a supercell of 52 atoms whose images lie 10.9 Å apart. There, at one mean-value k-point, away from Γ, VASP relaxed twelve defect structures with PBEsol, and then, with r²SCAN+rVV10, the best at each charge that the defect held. A relaxation stops, often at its first step in the second functional, once it is predicted to gain under 4 meV more in the first or 8 meV in the second, and that gain is counted. One that runs out of steps may have up to 50 meV left. The size correction (after Kumagai and Oba) uses a static permittivity of 28.", "Only its likeliest places were calculated, so a lower one may have been missed. Only the nearest neighbours are listed, so longer bonds may be left out.", "A shallow level's depth isn't the hybrid's own, since the model takes its mass and permittivity from the study in r²SCAN."], "caution": "The crystal's structure or ground state is in some doubt; see the notes after the results.", "structure": {"cell": {"a": 10.911}, "sites": [["Si", "4a", 0, 0, 0], ["As", "16e", 0.3853, 0.3853, 0.3853], ["Se", "16e", 0.1207, 0.1207, 0.1207], ["Se", "16e", 0.6193, 0.6193, 0.6193]], "relaxed_in": "r²SCAN+rVV10", "starting_structure": "a calculated one from the Open Quantum Materials Database"}, "values": {"host_band_gap_eV": 1.0, "stable_charges": [1, 0], "transition_levels": [{"charges": "+1/0", "above_valence_band_eV": 1.0, "below_conduction_band_eV": 0.0, "kind": "shallow donor"}]}, "ground_state": {"method": "r²SCAN+rVV10", "program": "our DFT code", "energy_above_hull_meV_per_atom": 49, "magnetic_order": "none"}, "notes_on_the_results": {"notes": ["VASP then ran DD-RSH-CAM on three of the defect's structures and on the perfect cell, with the atoms held. Those are the states that were stable in r²SCAN or might become so, and the hybrid hasn't tested any other charge. The valence-band top is the perfect cell's highest level, moved by r²SCAN's step from its k-point to the true top, and the gap of 1.0 eV is DD-RSH-CAM's by our DFT code. DD-RSH-CAM's share of exact exchange falls from 100% at short range to 8% at long range, which is the inverse of the crystal's electronic permittivity, and is half way between at 0.4 Å.", "As the Fermi level rises through the gap, the defect's charge goes from +1 to 0. (+1/0) is shallow: no deeper state of its electron was found, and a hydrogen-like model with a calculated band mass of 0.22 free-electron masses binds it by under 0.01 eV. No negative state was found to be stable in the gap (though the crossing (+1/−1) lies only 0.16 eV inside the conduction band).", "Counting from the valence-band top, the study from r²SCAN+rVV10's energies, in HSE06's gap of 1.0 eV, has (+1/−1) at 0.92 eV. That puts (+1/−1) 0.11 eV below HSE06's conduction-band bottom.", "At a charge of +1, it has 1 Se at 1.51 Å.", "The remaining notes are on the crystal's structure and ground state.", "At its size, the gap in r²SCAN+rVV10 is typically 20 to 40% too narrow, by our tests, and can be under half the real one."]}, "run_times": {"this_property": ["Our DFT code, r²SCAN DFPT permittivity and Born charges with their ground state (13 atoms, 4×4×4 k-mesh, 6×6×6 k-mesh for the density and further k-points of its own for the field's response): 38 s on 16 vCPUs (AMD EPYC).", "Our DFT code, RPA@r²SCAN dielectric matrix at one q-point with its ground state (13 atoms, 1 k-point, 1,355 empty bands, 150 eV screening cutoff): 23 s on 16 vCPUs (Intel Xeon).", "Our DFT code, DD-RSH-CAM single point (13 atoms, 4×4×4 k-mesh): 63 s on 16 vCPUs (AMD EPYC).", "Our DFT code, r²SCAN single point, 2 runs (13 atoms): 17 s (5×5×5 k-mesh) and 18 s (3×3×3 k-mesh) on 4 vCPUs (Intel Xeon Platinum 8259CL).", "Our DFT code, r²SCAN single point with band energies, 2 runs (13 atoms, 4×4×4 k-mesh): 17 s (bands at 21 k-points) and 30 s (bands at 34 k-points) on 4 vCPUs.", "Our DFT code, HSE06 single point (13 atoms, 4×4×4 k-mesh): 64 s on 16 vCPUs (AMD EPYC).", "Our DFT code, r²SCAN single point with band energies (13 atoms, 4×4×4 k-mesh, bands at 4 k-points): 14 s on 4 vCPUs (AMD EPYC).", "Our DFT code, r²SCAN DFPT Γ-point phonons, permittivity and Born charges with their ground state (13 atoms, 4×4×4 k-mesh, 6×6×6 k-mesh for the density and further k-points of its own for the field's response): 80 s on 16 vCPUs (AMD EPYC).", "pydefect, finite-size charge corrections, 14 runs: 2 to 3 s each on 4 vCPUs (AMD EPYC), summing to 31 s.", "Its runs, timed or not, include those on the perfect crystal, and the semilocal search for the defect's structures."]}}